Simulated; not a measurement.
{"formula": "B6O", "space_group": "R-3m", "property": "the elastic constants, and the bulk, shear and Young's moduli", "method": {"name": "small strains, starting from the crystal as relaxed in vdW-DF2", "program": "VASP 6.6.1", "run_in": "vdW-DF2", "as_run": ["VASP strained the relaxed crystal, in vdW-DF2."], "in_general": "The cell is strained slightly along each independent direction, its atoms are relaxed, and the elastic constants are read from the stresses, in the ground state's own method and magnetic order. The moduli are Hill's means for a dense polycrystal at 0 K. They say how a perfect crystal gives at first, and nothing of when it yields or breaks. Our DFT code, VASP or ABINIT gives the forces and stresses, and our own scripts fit the constants to them. Outside our DFT code they also relax the atoms, and they correct VASP's stress for its cutoff."}, "notes": ["VASP strained the relaxed crystal, in vdW-DF2."], "values": {"bulk_modulus_in_GPa": 219, "shear_modulus_in_GPa": 209, "Young's_modulus_in_GPa": 475}, "structure": {"cell": {"a": 5.424, "c": 12.352}, "sites": [["B", "18h", 0.1101, 0.8899, 0.3869], ["B", "18h", 0.1595, 0.8405, 0.1404], ["O", "6c", 0, 0, 0.1222]], "relaxed_in": "vdW-DF2", "starting_structure": "a measured one from the Crystallography Open Database"}, "notes_on_the_results": {"notes": ["Elastic constants in GPa (atoms relaxed under strains of about 1%, x along a and y in the plane of a and b): C₁₁ = 573, C₁₂ = 106, C₁₃ = 45.6, C₃₃ = 451, C₄₄ = 180, C₁₄ = 21.0.", "A polycrystal, by Hill's mean: bulk modulus 219 GPa, shear modulus 209 GPa, Young's modulus 475 GPa, Poisson's ratio 0.14."]}, "run_times": {"this_calculation": ["The learned potential PET-OMat, finite-difference Hessian to precondition DFT's relaxation, 4 runs (14 atoms): 9 to 10 s each on 4 vCPUs (Intel Xeon), summing to 38 s.", "VASP, vdW-DF2 relaxation in a fixed cell for the elastic constants, 4 runs (14 atoms, 243 k-points, 3 steps): 2.2 to 3.0 min each on 16 vCPUs (Intel Xeon), summing to 9.9 min.", "Together these used 2.7 vCPU-hours."]}}